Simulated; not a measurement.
{"material": "Pm-3m AuZn(100) on Im-3m Fe(100)", "family": "joints between two conductors", "design": {"substrate": "Fe", "film": "AuZn", "fit": 1}, "method": "One abrupt interface between two stoichiometric slabs in vacuum, at 0 K, with the film strained to the substrate. Indices are on the axes of each space group's standard setting. Each crystal was relaxed beforehand in r²SCAN+rVV10 in VASP. The learned potential PET-MAD ranked its faces and endings, and with D3 chose the arrangement, and but for magnetic metals and some other magnets set the film's thinning and inner displacements and each slab's far face, which DFT holds as they are. r²SCAN+rVV10 in our DFT code (PAW, 480 eV, dipole correction) relaxed up to 6 Å on each side of the interface, and the same atoms of each slab alone, for up to three pairs of endings. The values are those of the pair with the highest work of separation less the cost of its two cuts, which is the potential's less what the bare slabs gain in DFT.", "check_against_measurements": {"summary": "The works were compared with published values for 30 pairs. The 6 pairs of solid elements, whose values rest on estimated surface energies, were 0.27 J/m² off (root mean square), but the 24 of a metal on a carbide, nitride or boride, mostly measured as liquid drops and then raised by 28% (the median by which the solid metals' calculated surface energies exceed their liquids' measured surface tensions), were 1.3 J/m² too high on average, and their differences hardly beat predicting none (1.15 against 1.26 J/m²). The work functions of 41 faces, nearly all of elements, were 0.31 eV off, and 0.11 eV too low on average. Works between other compounds, and the distance, are unchecked. About a fifth of the library was added after this comparison: most of its magnets, ordered alloys and semimetals, every crystal of over 24 atoms, and those with Pr, Nd or a noble gas.", "properties": {"work of separation": {"bar": "missed, with an error in a change of 1.18 J/m², against a bar of 0.45 and 1.44 for predicting no change", "least_change_taken_as_resolved": "1.45 J/m²"}, "contact potential": {"bar": "missed, with an error in a change of 0.41 eV, against a bar of 0.30 and 0.82 for predicting no change", "least_change_taken_as_resolved": "0.45 eV"}}}, "warnings": ["Nothing tests how far the two crystals would react in time, or whether this interface could be grown. Other faces, endings or oxygen contents can give very different values."], "caution": "Some of these results are doubtful; see the notes after them.", "substrate": {"formula": "Fe", "space_group": "Im-3m", "lattice_lengths_A": [2.855, 2.855, 2.855], "face": "(100)", "cells_in_the_ending": 1, "outer_planes_before_relaxing": "Fe, Fe at 1.4 Å, Fe at 2.9 Å", "bare_work_function_eV": 3.82}, "film": {"formula": "AuZn", "space_group": "Pm-3m", "lattice_lengths_A": [3.14, 3.14, 3.14], "face": "(100)", "cells_in_the_ending": 1, "outer_planes_before_relaxing": "Zn, Au at 1.6 Å", "on_the_relaxed_bare_face": "each element's outermost atom lies at a depth of 0.0 Å for Zn and 0.5 Å for Au", "note": "The lattice lengths are the unstrained crystal's, and the bare levels the strained film's.", "bare_work_function_eV": 4.37}, "fit": "4 cells of AuZn(100) on 5 of Fe(100), with [001] along [02-1], in 40.8 Å² and 77 atoms; the film is strained by +1.7% and +1.7% in the plane and −2.9% along its normal", "values": {"work_of_separation_J_per_m2": 3.07, "shortest_distance_across_A": 2.49, "contact_potential_eV": 0.55}, "standard_errors": {}, "definitions": {"work_of_separation_J_per_m2": "The energy to part the interface into two relaxed slabs, with the film still strained.", "shortest_distance_across_A": "The shortest distance between an atom of the substrate and one of the film.", "contact_potential_eV": "The film's work function less the substrate's, on the bare faces that join."}, "search": ["the learned potential PET-MAD, with D3's dispersion, relaxed 32 placings of 2 pairs of endings, and has a work of separation of 4.12 J/m² for this one", "AuZn ends, before relaxing and in one cell of its face, in Zn, Au at 1.6 Å", "the potential has no spin, and was given Cr in place of Fe", "in the search, ferromagnetic Fe kept its bulk's structure throughout"], "other_endings": ["in the same DFT with AuZn ending in Au, Zn at 1.6 Å, which ranks 0.09 J/m² behind: contact potential +1.06 eV and work of separation 3.01 J/m², with a bare work function of 4.88 eV for AuZn and Au–Fe nearest across (its joined cell's furthest atom, of Zn, moved 1.85 Å; less sure, for a rearranged joined cell, a rearranged bare slab and the start of a reaction or of mixing)"], "bonding": "shortest distance across 2.49 Å (Zn–Fe, the film's atom first); contacts within 1.17 times their covalent radii and 0.7 Å of both atoms' shortest: Zn–Fe 46.6 per nm² at 2.49–2.90 Å, Au–Fe 9.8 per nm² at 2.73–2.83 Å", "structure": {"cell_A": [[2.855, 5.71, 0.0], [-5.71, 2.855, 0.0], [0.0, 0.0, 38.4]], "symbols": "Fe Fe Fe Fe Fe Fe Fe Fe Fe Fe Fe Fe Fe Fe Fe Fe Fe Fe Fe Fe Fe Fe Fe Fe Fe Fe Fe Fe Fe Fe Fe Fe Fe Fe Fe Fe Fe Fe Fe Fe Fe Fe Fe Fe Fe Au Zn Au Zn Au Zn Au Zn Au Zn Au Zn Au Zn Au Zn Au Zn Au Zn Au Zn Au Zn Au Zn Au Zn Au Zn Au Zn", "substrate_atoms": 45, "positions_from_the_learned_potential_A": [[-2.86, 2.86, 7.26], [-1.43, 4.28, 8.68], [-2.86, 2.86, 10.11], [-1.43, 4.28, 11.54], [-2.86, 2.86, 12.97], [-1.43, 4.28, 14.39], [-2.86, 2.86, 15.82], [-1.43, 4.28, 17.25], [-2.86, 2.86, 18.68], [-2.86, 5.71, 7.26], [-1.43, 7.14, 8.68], [-2.86, 5.71, 10.11], [-1.43, 7.14, 11.54], [-2.86, 5.71, 12.97], [-1.43, 7.14, 14.39], [-2.86, 5.71, 15.82], [-1.43, 7.14, 17.25], [-2.86, 5.71, 18.68], [0.0, 0.0, 7.26], [-4.28, 4.28, 8.68], [0.0, 0.0, 10.11], [-4.28, 4.28, 11.54], [0.0, 0.0, 12.97], [-4.28, 4.28, 14.39], [0.0, 0.0, 15.82], [-4.28, 4.28, 17.25], [0.0, 0.0, 18.68], [0.0, 2.86, 7.26], [1.43, 4.28, 8.68], [0.0, 2.86, 10.11], [1.43, 4.28, 11.54], [0.0, 2.86, 12.97], [1.43, 4.28, 14.39], [0.0, 2.86, 15.82], [1.43, 4.28, 17.25], [0.0, 2.86, 18.68], [0.0, 5.71, 7.26], [-1.43, 1.43, 8.68], [0.0, 5.71, 10.11], [-1.43, 1.43, 11.54], [0.0, 5.71, 12.97], [-1.43, 1.43, 14.39], [0.0, 5.71, 15.82], [-1.43, 1.43, 17.25], [0.0, 5.71, 18.68], [-1.56, 4.58, 31.14], [0.59, 5.29, 29.79], [-1.55, 4.59, 28.16], [0.59, 5.3, 26.66], [-1.48, 4.61, 25.06], [0.46, 5.4, 23.41], [-1.4, 4.28, 20.55], [1.42, 4.38, 20.27], [-2.99, 1.72, 31.14], [-0.84, 2.44, 29.79], [-2.98, 1.73, 28.16], [-0.84, 2.44, 26.66], [-3.0, 1.72, 25.18], [-0.84, 2.38, 23.72], [-2.89, 2.09, 22.23], [-1.4, 1.43, 20.3], [1.3, 3.15, 31.14], [-2.27, 6.72, 29.79], [1.3, 3.16, 28.16], [-2.27, 6.73, 26.66], [1.29, 3.22, 25.21], [-2.16, 6.56, 23.47], [1.2, 3.08, 22.37], [-1.52, 7.04, 20.34], [-0.13, 0.3, 31.14], [-3.7, 3.87, 29.79], [-0.13, 0.3, 28.16], [-3.7, 3.87, 26.66], [-0.17, 0.19, 25.09], [-3.69, 3.94, 23.78], [-0.07, 0.12, 22.14], [-4.21, 4.27, 20.39]], "relaxed_positions_A": [[-2.86, 2.86, 7.26], [-1.43, 4.28, 8.68], [-2.86, 2.86, 10.11], [-1.43, 4.28, 11.54], [-2.86, 2.86, 12.97], [-1.43, 4.28, 14.38], [-2.86, 2.82, 15.81], [-1.43, 4.25, 17.17], [-2.86, 2.97, 18.72], [-2.86, 5.71, 7.26], [-1.43, 7.14, 8.68], [-2.86, 5.71, 10.11], [-1.43, 7.14, 11.54], [-2.86, 5.71, 12.97], [-1.43, 7.14, 14.39], [-2.85, 5.73, 15.81], [-1.45, 7.14, 17.29], [-2.83, 5.51, 18.67], [0.0, 0.0, 7.26], [-4.28, 4.28, 8.68], [0.0, 0.0, 10.11], [-4.28, 4.28, 11.54], [0.0, 0.0, 12.97], [-4.28, 4.28, 14.38], [-0.01, 0.0, 15.83], [-4.26, 4.3, 17.19], [0.17, 0.17, 18.67], [0.0, 2.86, 7.26], [1.43, 4.28, 8.68], [0.0, 2.86, 10.11], [1.43, 4.28, 11.54], [0.0, 2.86, 12.97], [1.43, 4.29, 14.39], [0.01, 2.85, 15.81], [1.45, 4.29, 17.29], [-0.0, 2.89, 18.69], [0.0, 5.71, 7.26], [-1.43, 1.43, 8.68], [0.0, 5.71, 10.11], [-1.43, 1.43, 11.54], [0.0, 5.71, 12.97], [-1.43, 1.43, 14.39], [0.01, 5.72, 15.83], [-1.44, 1.43, 17.3], [-0.16, 5.6, 18.62], [-1.68, 4.69, 30.98], [0.46, 5.41, 29.62], [-1.68, 4.7, 27.99], [0.46, 5.41, 26.49], [-1.63, 4.69, 24.95], [0.26, 5.56, 23.24], [-1.31, 4.24, 20.69], [1.55, 4.4, 20.01], [-3.11, 1.83, 30.98], [-0.97, 2.55, 29.62], [-3.1, 1.84, 27.99], [-0.97, 2.56, 26.49], [-3.14, 1.86, 25.0], [-0.95, 2.47, 23.57], [-2.98, 2.22, 22.05], [-1.49, 1.39, 20.12], [1.17, 3.26, 30.98], [-2.39, 6.83, 29.62], [1.18, 3.27, 27.99], [-2.39, 6.84, 26.49], [1.18, 3.34, 25.05], [-2.25, 6.58, 23.27], [1.04, 3.31, 22.2], [-1.55, 7.01, 20.19], [-0.25, 0.41, 30.98], [-3.82, 3.98, 29.62], [-0.25, 0.41, 27.99], [-3.82, 3.98, 26.49], [-0.29, 0.29, 24.94], [-3.84, 4.1, 23.57], [-0.21, 0.17, 22.02], [-4.13, 4.28, 20.51]], "largest_force_eV_per_A": 0.071}, "notes_on_the_results": {"warnings": ["The joined cell has rearranged, moving an atom of Zn in AuZn by 1.5 Å, and another search could end elsewhere.", "Alone, the slab of AuZn has rearranged, moving an atom of Au by 1.4 Å, much as in the joined cell. Its bare levels are that slab's, and the work is measured against it."]}, "run_times": ["structure search with the learned potential PET-MAD and D3 (77 atoms): 109 s on 16 vCPUs (AMD EPYC).", "r²SCAN+rVV10 relaxation of a slab in our DFT code, 5 runs (32 to 77 atoms): 41 to 2,493 s each on 16 vCPUs (AMD EPYC, Intel Xeon).", "r²SCAN+rVV10 single point of a slab in our DFT code, 2 runs (77 atoms): 419 to 445 s each on 60 vCPUs (AMD EPYC, Intel Xeon).", "r²SCAN+rVV10 single point of a slab in our DFT code, 3 runs (32 to 45 atoms): 35 to 81 s each on 16 vCPUs (AMD EPYC, Intel Xeon).", "r²SCAN+rVV10 single point of a slab in our DFT code, with no result as it stopped with an error, 4 runs: 435 to 600 s each on 16 vCPUs (Intel Xeon)."]}